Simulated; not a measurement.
{"material": "perovskite LaAlO₃, as a (111) film at +2% biaxial strain", "wanted": "its permittivity, soft modes and gap, as a capacitor's dielectric", "series": ["perovskite LaAlO₃, as a (hkl) film at +2% biaxial strain: the film's plane changes", "perovskite LaAlO₃, as a (111) film under biaxial strain: the strain changes", "perovskite LaMO₃, as a (111) film at +2% biaxial strain: M changes"], "method": "Plane-wave PAW DFT in VASP 6.6.1 (a patched build, r10), at 0 K and without spin, in a neutral periodic cell, La₄Al₄O₁₂. It has a cutoff of 600 eV, mostly the GW potentials, a correction for Pulay stress, and 16 k-points, moved a quarter of a step off Γ. The learned potential PET-MAD searched for distortions from 33 shaken starts, and PBEsol relaxed its lowest 2 minima and went on from the lowest. Each functional relaxed the atoms and the lattice itself, and went on downhill wherever a vibration at Γ was unstable, alone or with a strain, whose stiffness was taken from the learned potential. So only distortions with this cell's period were tried. The film is a bulk cell with no surfaces, which can stretch and shear out of its plane. Its strain is counted from the stress-free cell's lattice in the same functional, made cubic at its own volume, and is positive in tension. Force constants are by central differences: along all 57 directions in PBEsol, and along the soft and polar ones (9 in r²SCAN+rVV10 and 7 in the LDA) in the others, with PBEsol's between the rest. Optical permittivities and Born charges are by perturbation theory, which VASP doesn't have for meta-GGAs. So each permittivity that is labelled r²SCAN+rVV10 has that functional's structure and forces, but PBEsol's optical part and Born charges on that structure. For fields of 1 MV/cm, the atoms are relaxed at fixed strain under the field's forces on their zero-field Born charges, with the symmetry that the field leaves. Gaps are on a finer mesh through Γ. A hybrid's is for the r²SCAN+rVV10 structure, as PBEsol's gap there plus the hybrid's change from it on a coarse mesh. The dielectric-dependent hybrid is PBE0 with its share of exact exchange set to 1 over PBEsol's mean optical permittivity there.", "definitions": "Permittivities are relative and at fixed strain, for one domain with classical ions at 0 K, and have no part from moving walls, hopping defects or carriers. a, b and c are the conventional axes of the ideal perovskite structure, as this cell deforms them. Where it shears them, values along a, b and c are along the three perpendicular directions that lie nearest to them. A mean is a third of the trace. A numerical range is for every force constant being 0.1 eV/Å² stiffer or softer, and a permittivity is given as over a value where a direction that carries a dipole is too flat to resolve. The permittivity between two fields is the change in electric displacement over the change in field, each applied to the relaxed cell. An axis's soft mode is the lowest transverse vibration that gives at least a tenth of the ions' permittivity along it, or else the one that gives most. Where several give about a tenth, a slight change in the forces can change which that is. Even with no strain, a film's plane can split equal vibrations, and so their share. A negative frequency is an imaginary one. A polar distortion is one that allows a polarisation which the ions on their ideal sites wouldn't, and may be only a dopant's off-centring. Shifts are from the nearest ideal sites, less the anions' mean shift. Their polarisation has no part from the electrons, and includes that of the atoms that move around a dopant or vacancy, which isn't ferroelectricity. Space groups hold within 0.012 Å, and coordinations are Hoppe's effective ones. A cell's framework is the bonds of the cations on Al's sites, up to 1.3 times each one's mean length. The cell counts as its phase while it keeps most of the ideal framework's bonds, gains few others, and keeps roughly its shape, so it may be tilted, distorted, or rebuilt around a dopant.", "known_errors": ["Against measurements, where the first method is judged by marks that were set beforehand. In these checks alone, a cell with any polar distortion counts as having a 1/ε of 0, since none of the measured crystals is ferroelectric.", "1/ε of zirconates, hafnates, scandates and like perovskites at room temperature, in r²SCAN+rVV10, PBEsol and the LDA: 22 values are off by a mean 10%, 13% and 11%, or with signs −2.5%, −8% and −2.3% (mark 20%). That passes.", "1/ε between undoped oxides or their axes, in r²SCAN+rVV10, PBEsol and the LDA: 20 changes are off by 23%, 24% and 26% of their mean size (mark 50%); the sign is right in 20, 20 and 20 of 20 (mark 80%). That passes. Scored again afterwards, with each polar cell's own permittivity: 20 changes are off by 24%, 26% and 26% of their mean size; the sign is right in 20, 19 and 20 of 20.", "Anatase's soft mode under strain, with no measurement on strained rutile, in r²SCAN+rVV10, PBEsol and the LDA: 3 changes are off by 113%, 121% and 62% of their mean size (mark 50%); the sign is right in 3, 3 and 3 of 3 (mark 100%). That misses.", "The permittivity in a field has no check against measurements for such oxides.", "Undoped oxides' soft modes at room temperature, in r²SCAN+rVV10, PBEsol and the LDA: 11 values are off by a mean 17%, 27% and 15%, or with signs −14%, −27% and −9% (mark 15%). That misses.", "Lattice constants from rutile to RuO₂, IrO₂ and SnO₂, in r²SCAN+rVV10, PBEsol and the LDA: 6 changes are off by 10%, 17% and 16% of their mean size (mark 20%); the sign is right in 6, 6 and 6 of 6 (mark 100%). That passes.", "Undoped oxides' lattice constants at room temperature, in r²SCAN+rVV10, PBEsol and the LDA: 12 values are off by a mean 0.2%, 0.3% and 1.2%, or with signs −0.2%, −0.3% and −1.2% (mark 0.5%). That passes.", "Undoped oxides' optical permittivity, which for the first method is PBEsol's on its structure, in r²SCAN+rVV10, PBEsol and the LDA: 7 values are off by a mean 15%, 16% and 15%, or with signs 15%, 16% and 15% (mark 10%). That misses.", "Undoped oxides' gaps, mostly optical ones, in HSE06, the dielectric-dependent hybrid, r²SCAN+rVV10, PBEsol and the LDA: 18 values are off by a mean 8%, 6%, 29%, 42% and 40%, or with signs −2.6%, 3.0%, −29%, −42% and −40% (mark 10%); 11 changes are off by 38%, 20%, 38%, 48% and 43% of their mean size (mark 50%); the sign is right in 10, 11, 10, 9 and 10 of 11 (mark 80%). That passes.", "A ferroelectric cell's permittivity is that of one frozen domain. So a dopant or strain that makes it more polar can lower it here, and yet raise it at room temperature, by bringing the Curie point nearer. No such permittivity has a check against measurements.", "A finer k-mesh moved a soft mode's force constant by up to 0.1 eV/Å² in rutile, anatase and SrTiO₃, which is about 3% of a permittivity of 100, and 30% of one of 1,000. Equivalent axes can differ by as much. Four cases were repeated whole on finer meshes, which moved their gaps by under 1%.", "In the first 63 repeats in Quantum ESPRESSO, with other potentials, PBEsol's 1/ε differed by a median 3%. Soft crystals differed more: KTaO₃'s permittivity was about 330 here and 2,500 there, and BaO's 109 and 75.", "The learned potential slightly favours polar forms. Of the first 135 cells that were searched again from another seed, two ended lower, by 1 and 4 meV per formula unit. "], "static_permittivity_normal_to_the_film": {"r²SCAN+rVV10": 27.9, "PBEsol": 30.3, "LDA": 27.8}, "static_permittivity_along_a_b_c": {"r²SCAN+rVV10": [28.1, 28.1, 28.1], "PBEsol": [28.6, 28.6, 28.6], "LDA": [26.9, 26.9, 26.9]}, "mean_static_permittivity": {"r²SCAN+rVV10": 28.1, "PBEsol": 28.6, "LDA": 26.9}, "principal_static_permittivities": {"r²SCAN+rVV10": [27.9, 28.2, 28.2], "PBEsol": [27.8, 27.8, 30.3], "LDA": [26.5, 26.5, 27.8]}, "optical_permittivity_along_a_b_c": {"PBEsol on the r²SCAN+rVV10 structure": [4.79, 4.79, 4.79], "PBEsol": [4.75, 4.75, 4.75], "LDA": [4.73, 4.73, 4.73]}, "normal to the film": {"static_permittivity's_numerical_range": {"r²SCAN+rVV10": [27.5, 28.3], "PBEsol": [29.8, 30.8], "LDA": [27.4, 28.2]}, "permittivity_between_fields_of_±1_MV_per_cm": {"r²SCAN+rVV10": 27.9, "PBEsol": 30.3, "LDA": 27.7}, "polarisation_gained_in_each_field_uC_per_cm2": {"r²SCAN+rVV10": [2.38, 2.38], "PBEsol": [2.6, 2.6], "LDA": [2.37, 2.37]}, "energy_stored_in_each_field_J_per_cm3": {"r²SCAN+rVV10": [1.2, 1.2], "PBEsol": [1.3, 1.3], "LDA": [1.18, 1.18]}}, "soft_mode_along_a_b_c_per_cm": {"r²SCAN+rVV10": [169, 169, 169], "PBEsol": [161, 161, 161], "LDA": [172, 172, 172]}, "its_share_of_the_ions'_permittivity": {"r²SCAN+rVV10": [0.52, 0.52, 0.52], "PBEsol": [0.3, 0.3, 0.3], "LDA": [0.29, 0.29, 0.29]}, "the_cell's_lowest_and_highest_optical_vibration_per_cm": {"PBEsol": [68, 717]}, "gap_eV": {"r²SCAN+rVV10": 4.37, "PBEsol": 3.96, "LDA": 3.91, "HSE06": 5.4, "dielectric-dependent hybrid": 5.78}, "dielectric-dependent_hybrid's_share_of_exact_exchange": 0.209, "space_group": {"r²SCAN+rVV10": "R-3c", "PBEsol": "R-3c", "LDA": "R-3c"}, "a_b_c_A": {"r²SCAN+rVV10": [3.819, 3.819, 3.819], "PBEsol": [3.815, 3.815, 3.815], "LDA": [3.784, 3.784, 3.784]}, "angles_deg": {"r²SCAN+rVV10": [91.1, 91.1, 91.1], "PBEsol": [91.2, 91.2, 91.2], "LDA": [91.2, 91.2, 91.2]}, "volume_per_formula_unit_A3": {"r²SCAN+rVV10": 55.67, "PBEsol": 55.51, "LDA": 54.16}, "mean_polar_shift_of_Al_along_a_b_c_A": {"r²SCAN+rVV10": [0.0, 0.0, 0.0], "PBEsol": [0.0, 0.0, 0.0], "LDA": [0.0, 0.0, 0.0]}, "mean_angle_at_the_anions_that_join_octahedra_deg": {"r²SCAN+rVV10": 168.2, "PBEsol": 165.8, "LDA": 166.9}, "as_a_film": {"normal_along_a_b_c": [0.58, 0.58, 0.58], "mean_stress_in_the_plane_GPa": {"r²SCAN+rVV10": 8.3, "PBEsol": 7.5, "LDA": 8.0}, "energy_over_the_stress-free_cell_meV_per_formula_unit": {"r²SCAN+rVV10": 55.3, "PBEsol": 47.8, "LDA": 50.4}}, "what_explains_them_in_r²SCAN+rVV10": {"by_element": {"La": {"mean_bond_A": 2.658, "shortest_bond_A": 2.529, "coordination": 11.0, "largest_shift_A": 0.0, "mean_PBEsol_born_charge_along_a_b_c_e": [4.4, 4.4, 4.4]}, "Al": {"mean_bond_A": 1.92, "shortest_bond_A": 1.92, "coordination": 6.0, "largest_shift_A": 0.0, "mean_PBEsol_born_charge_along_a_b_c_e": [2.94, 2.94, 2.94]}, "O": {"largest_shift_A": 0.2, "mean_PBEsol_born_charge_along_a_b_c_e": [-2.45, -2.45, -2.45]}}, "framework's_bonds": {"ideal": 24, "lost": 0, "new": 0}, "valence_edge": {"over_the_mean_potential_at_the_oxygen_cores_eV": 121.92, "elements'_shares": {"O": 0.95}}, "conduction_edge": {"over_the_mean_potential_at_the_oxygen_cores_eV": 126.3, "elements'_shares": {"La": 0.87, "O": 0.13}}}, "changes": {"from": "perovskite LaAlO₃, as a (111) film at 0% biaxial strain", "1000 over the static permittivity normal to the film": {"r²SCAN+rVV10": -3.3, "PBEsol": -6.4, "LDA": -5.0, "methods_agree_on_the_sign": "yes"}, "1000 over the mean static permittivity": {"r²SCAN+rVV10": -2.4, "PBEsol": -2.3, "LDA": -2.0, "methods_agree_on_the_sign": "yes"}, "the permittivity between fields of ±1 MV/cm normal to the film": {"r²SCAN+rVV10": 2.3, "PBEsol": 4.9, "LDA": 3.3, "methods_agree_on_the_sign": "yes"}, "the gap, in eV": {"r²SCAN+rVV10": 0.18, "PBEsol": 0.23, "LDA": 0.19, "HSE06": 0.25, "dielectric-dependent hybrid": 0.25, "methods_agree_on_the_sign": "yes"}}, "r²SCAN+rVV10_structure": {"cell_A": [[3.781, 3.781, -0.075], [3.856, -3.856, 0.0], [0.076, 0.076, -7.637]], "fractional_positions": {"La": "0.0000 0.0000 0.5000; 0.0000 0.0000 0.0000; 0.5000 0.5000 0.5000; 0.5000 0.5000 0.0000", "Al": "0.0000 0.5000 0.7500; 0.0000 0.5000 0.2500; 0.5000 0.0000 0.7500; 0.5000 0.0000 0.2500", "O": "0.0000 0.5363 0.5000; 0.0000 0.4637 0.0000; 0.2320 0.2320 0.7318; 0.5000 0.9637 0.5000; 0.2680 0.2680 0.2682; 0.5000 0.0363 0.0000; 0.2680 0.7320 0.7682; 0.2320 0.7680 0.2318; 0.7320 0.2680 0.7318; 0.7680 0.7680 0.7682; 0.7680 0.2320 0.2682; 0.7320 0.7320 0.2318"}}, "run_times": ["a search with the learned potential PET-MAD, 2 runs (20 atoms): 97 to 100 s each on 16 vCPUs (AMD EPYC).", "PBEsol relaxation in VASP, 7 runs (20 atoms): 97 to 380 s each on 16 vCPUs (AMD EPYC, Intel Xeon).", "PBEsol forces on displaced atoms in VASP, 4 runs (20 atoms): 417 to 889 s each on 16 vCPUs (AMD EPYC, Intel Xeon).", "r²SCAN+rVV10 relaxation in VASP, 2 runs (20 atoms): 671 to 677 s each on 16 vCPUs (AMD EPYC).", "PBEsol permittivity and Born charges by perturbation theory in VASP, 3 runs (20 atoms): 344 to 805 s each on 16 vCPUs (AMD EPYC, Intel Xeon).", "r²SCAN+rVV10 forces on displaced atoms in VASP, 6 runs (20 atoms): 436 to 818 s each on 16 vCPUs (AMD EPYC, Intel Xeon).", "r²SCAN+rVV10 relaxation under constant forces in VASP (20 atoms): 462 s on 16 vCPUs (AMD EPYC).", "r²SCAN+rVV10 levels on a fine mesh in VASP (20 atoms): 221 s on 16 vCPUs (AMD EPYC).", "PBEsol relaxation under constant forces in VASP (20 atoms): 119 s on 16 vCPUs (AMD EPYC).", "PBEsol levels on a fine mesh in VASP, 3 runs (20 atoms): 130 to 171 s each on 16 vCPUs (AMD EPYC).", "LDA relaxation in VASP, 2 runs (20 atoms): 153 to 229 s each on 16 vCPUs (AMD EPYC).", "LDA forces on displaced atoms in VASP, 2 runs (20 atoms): 313 to 360 s each on 16 vCPUs (AMD EPYC).", "LDA permittivity and Born charges by perturbation theory in VASP (20 atoms): 380 s on 16 vCPUs (AMD EPYC).", "LDA relaxation under constant forces in VASP (20 atoms): 68 s on 16 vCPUs (Intel Xeon).", "LDA levels on a fine mesh in VASP (20 atoms): 154 s on 16 vCPUs (AMD EPYC).", "HSE06 single point in VASP, 2 runs (20 atoms): 255 to 280 s each on 32 vCPUs (AMD EPYC).", "dielectric-dependent hybrid single point in VASP (20 atoms): 205 s on 32 vCPUs (AMD EPYC)."]}